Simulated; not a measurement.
{"formula": "LuHO", "space_group": "F-43m", "property": "spin–orbit splittings at the band edges", "method": {"name": "r²SCAN with spin–orbit coupling", "program": "dft", "known_error": "In our tests on 11 semiconductors with no atom heavier than tellurium, r²SCAN's split-off energies were typically 5% under the measured ones (in Carrier and Wei, arXiv:cond-mat/0403409), while its gaps are usually too narrow, and its spin splittings have had only one test against measurement (Sakano et al., arXiv:1205.3005)."}, "notes": ["The bands, and so the gap, were made self-consistent with spin–orbit coupling, with no atom moved.", "r²SCAN puts lutetium's filled 4f level too high, so it may form the valence top here or mix into it, where a real crystal's doesn't.", "Coordinates of k are in the reciprocal axes of the conventional cell.", "The remaining notes are on the crystal's structure and ground state.", "The gap in r²SCAN is typically 20 to 30% too narrow, by our tests."], "values": {"r²SCAN_gap_without_the_coupling_eV": 4.08, "r²SCAN_gap_with_the_coupling_eV": 4.02, "valence_top_at": "near k = (0.39, 0.39, 0.33)", "conduction_bottom_at": "near k = (0.51, 0.01, 0)", "valence_spin_splitting_meV": 14, "conduction_spin_splitting_meV": 2}, "structure": {"cell": {"a": 5.143}, "sites": [["Lu", "4a", 0, 0, 0], ["O", "4c", 0.25, 0.25, 0.25], ["H", "4d", 0.75, 0.75, 0.75]], "relaxed_in": "r²SCAN", "starting_structure": "a calculated one from the Alexandria database"}, "ground_state": {"method": "r²SCAN", "program": "dft", "energy_above_hull_meV_per_atom": 0, "magnetic_order": "none"}, "notes_on_the_results": {"notes": ["Without the coupling, neither edge is a threefold level that lies clear of the other bands, so no split-off energy is given.", "Spins at the valence edge: the band's two branches lie 14 meV apart. The edge is a valley away from the k-points at which time reversal makes them meet, so it has no linear coefficient. Of such points the band comes nearest to the edge at L, 66 meV lower, near which its branches part by 2αk, with α of 0.07 eV Å across [1 1 1] and next to nothing along it.", "Spins at the conduction edge: the band's two branches lie 2.4 meV apart. The edge is a valley away from the k-points at which time reversal makes them meet, so it has no linear coefficient."]}, "run_times": {"this_property": ["r²SCAN+SOC single point with band energies (3 atoms, 7×7×7 k-mesh, with a search for the band edges over many further k-points): 5 s on 4 vCPUs (AMD EPYC)."]}}